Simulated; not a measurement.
{"fragment": "Zr(cyclo[C(CH3)CHCCHCH])", "formula": "ZrC6H6", "face": "D0₂₃-ZrAl₃(110)", "about": "Part of a network of reactions for the thermal atomic layer deposition of ZrAl3 on itself. The slab was cut from the crystal at rev-vdW-DF2's lattice (a = 4.007, c = 17.296 Å), and is 8.6 Å thick, with its lowest 57% of atoms held and Al outermost. In rev-vdW-DF2 it had the lowest surface energy of 26 endings of 5 low-index faces that aren't polar, each in its smallest cell, at chemical potentials midway between those of the film's equilibria with its two neighbouring solids. In rev-vdW-DF2's tests of this slab with Cl, CO and an adatom, a finer k-mesh than the energies' moved an energy of adsorption by up to 0.03 eV (1.9%), a wider cell (where the site was the same) by 0.01 eV (0.7%), and more held layers by 0.05 eV (3.6%), where the percentages are of those energies' mean size. The film is taken to be this form of the crystal, though it may grow in another, or be amorphous.", "method": "Plane-wave PAW DFT. rev-vdW-DF2 made the structures and vibrations, from starts that learned potentials proposed, and r²SCAN+rVV10, optB88-vdW and RPBE are single points on those structures. optB88-vdW is close kin to rev-vdW-DF2, so their agreement shows little, and RPBE has no dispersion, so it binds large fragments too weakly. A star marks what is adsorbed. Each fragment is alone in its cell on a clean face, where a film that grows is crowded and rough. Energies are electronic, with no zero-point energy unless they say so. The slab is Al66Zr18, with its lowest 48 atoms held, in a cell of 1.47 nm² by 27.5 Å, with a dipole correction. Its k-mesh is 2×2 shifted for structures and 3×3 shifted for energies, which are extrapolated from a Gaussian smearing of 0.2 eV. Each energy had a search for lower electronic states. rev-vdW-DF2's also tested for a magnet, and the other methods have spin only where it found one. Free molecules and solids were relaxed in rev-vdW-DF2 too, in cells and meshes of their own, and each method has one cutoff for them and the slab. Atoms count as bonded within 1.22 times the sum of their covalent radii plus 0.1 Å, and hollows of different stacking aren't told apart. Wavenumbers are with the slab held still, so by the reduced mass the stretch of a bond to one of its atoms is too low, by up to about half where that atom is much the lighter.", "search": "The learned potential PET-MAD relaxed 112 starts, which were made by docking it at random sites. It then tried 96 changes to the lowest. Another learned potential relaxed 144 more starts. DFT relaxed 5 of the proposed structures.", "known_errors": ["Against 9 binding energies of H, O and small molecules on Ru, Rh and Ir, derived from measurements, the mean absolute error was 0.33 eV (29% of the mean size) in rev-vdW-DF2, 0.49 (43%) in r²SCAN+rVV10, 0.33 (29%) in optB88-vdW and 0.29 (25%) in RPBE. In rev-vdW-DF2, all of them were too strong. RPBE's error is mostly that of NH₃ and two alkanes, which it binds too weakly or not at all. In rev-vdW-DF2, 7 differences between them of over 0.2 eV (0.61 on average) were 25% off, and 100% had the right sign. So rev-vdW-DF2 missed our pass mark (0.2 eV and 25%, with differences under 50% off and 85% right in sign). Trends between faces are barely tested. No measured case had a halogen, a precursor or a large ligand, or was on Mo or a compound.", "In all 26 whole reactions that were checked against tabulated enthalpies (of metal halides, carbonyls and RuO₄), all four methods put the way from the gaseous precursor to the film too far uphill, by a mean 1.6 to 1.9 eV a molecule (47% to 57% of the mean size). Their spread doesn't show this error, and how it's shared among the steps is unknown.", "A random 75 early fragments were searched again, about three times as hard and from another seed. In rev-vdW-DF2 that found a state over 0.1 eV lower (3% of a mean formation energy) in 6 of them, by at most 0.8 eV. The larger ones among them had had about 50 to 65 starts on PET-MAD, where later ones have 112."], "first_starts_that_became_something_else_on_PET-MAD": {"ZrH(cyclo[C(CH3)CHCCCH])*": 4, "ZrH(cyclo[C(CH3)CCHCCH])*": 1}, "formation_energy_eV": {"reaction": "Zr(solid) + 6 CH4(g) → Zr(cyclo[C(CH3)CHCCHCH])* + 9 H2(g)", "rev-vdW-DF2": 4.75, "r²SCAN+rVV10": 5.41, "optB88-vdW": 4.72, "RPBE": 6.04, "range": "1.32 eV, 25% of their mean size (0.69 eV without RPBE)", "signs": "agree"}, "in_rev-vdW-DF2": {"bonded": "Zr to 5 Al and 1 Zr; C to 1 Al", "bonds_to_the_slab_Å": {"Zr1–Al(s)": [2.75, 2.88, 2.89, 2.89, 3.04], "Zr1–Zr(s)": [3.79], "C9–Al(s)": [2.0]}, "own_bonds_Å": {"Zr1–C6": 2.54, "C2–C6": 1.5, "Zr1–C7": 2.44, "C6–C7": 1.42, "Zr1–C9": 2.38, "C7–C9": 1.45, "Zr1–C10": 2.46, "C9–C10": 1.44, "Zr1–C12": 2.54, "C6–C12": 1.43, "C10–C12": 1.42}, "bader_charge_e": -0.07, "bader_charges_e": {"Zr1": 1.2, "C2": 0.03, "C6": -0.14, "C7": -0.19, "C9": -0.78, "C10": -0.17, "C12": -0.17}, "work_function_eV": {"clean": 4.21, "with_it": 3.92}, "d_band_centre_of_the_bonded_atoms_when_clean_eV": 1.24, "largest_move_of_a_slab_atom_Å": 0.39, "poses_and_their_eV_above_it_on_the_structures_mesh": [["Zr to 5 Al and 1 Zr; C to 1 Al", 0.0], ["Zr to 5 Al and 1 Zr; C to 1 Al", 0.06], ["Zr to 4 Al and 1 Zr; C to 1 Al", 0.43]], "structure_Å": "Zr1 0.00 0.00 1.25; C2 0.13 1.22 4.63; H3 0.46 2.20 4.27; H4 -0.42 1.38 5.57; H5 1.02 0.63 4.88; C6 -0.74 0.52 3.62; C7 -1.61 1.14 2.69; H8 -1.76 2.22 2.59; C9 -2.29 0.13 1.90; C10 -1.84 -1.12 2.45; H11 -2.16 -2.10 2.10; C12 -0.88 -0.89 3.46; H13 -0.36 -1.64 4.05; Zr(s) 1.97 1.78 -1.46; Al(s) -0.13 -0.13 -1.49; Al(s) 0.49 -2.62 0.13; Al(s) 2.54 -0.69 0.08; Al(s) -0.64 2.40 -0.24; Al(s) -2.73 0.38 -0.03"}, "run_times": ["a search for a fragment's poses with the learned potential PET-MAD (97 atoms): 834 s on 16 vCPUs (Intel Xeon).", "relaxations with a learned potential, and not DFT (97 atoms): 40 s on one shared H100.", "rev-vdW-DF2 relaxation of a slab, 6 runs (84 to 97 atoms): 34 to 324 s each on 16 vCPUs (AMD EPYC, Intel Xeon).", "rev-vdW-DF2 single point on a slab, with a search for lower electronic states, 3 runs (84 to 97 atoms): 20 to 724 s each on 16 vCPUs (AMD EPYC, Intel Xeon).", "r²SCAN+rVV10 single point on a slab, with a search for lower electronic states, 2 runs (84 to 97 atoms): 112 to 295 s each on 16 vCPUs (AMD EPYC, Intel Xeon).", "optB88-vdW single point on a slab, with a search for lower electronic states, 2 runs (84 to 97 atoms): 51 to 71 s each on 16 vCPUs (AMD EPYC).", "RPBE single point on a slab, with a search for lower electronic states, 2 runs (84 to 97 atoms): 30 to 35 s each on 16 vCPUs (AMD EPYC).", "rev-vdW-DF2 force constants of an adsorbate by finite differences in the DFT code, 3 runs (97 atoms): 328 to 604 s each on 16 vCPUs (AMD EPYC, Intel Xeon)."]}